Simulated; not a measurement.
{"material": "amorphous Si₀.₈Ga₀.₂O₁.₆₃N₀.₁₈ on GaSb", "family": "amorphous insulators on silicon, germanium and other cubic channels", "design": {"channel": "GaSb", "host": "Si", "guest": "Ga", "share": 0.2, "nitrogen": 0.1}, "what": "one cell of amorphous Si₀.₈Ga₀.₂O₁.₆₃N₀.₁₈", "formula": "Ga8N8O68Si34", "method": "Quenched from the melt with the learned potential PET-MAD, which also gave the vibrations, and relaxed with its cell in r²SCAN (our DFT code). The gap with vibrations is from one snapshot, so its difference from the gap at rest is noisy. A gap is at Γ. It passes over one filled level for every 20 anions, and up to as many empty ones that are spread over fewer than ten atoms. The optical permittivity is from r²SCAN in VASP.", "check_against_measurements": {"summary": "This method failed its check, against internal photoemission from one group on 12 channels and photoemission from seven groups on silicon. Between channels, a change in the insulator's conduction edge over the channel's valence edge was 0.68 eV off (root mean square), where 0.5 was allowed and predicting no change gives 0.70. A change of insulator was 0.69 eV off for electrons, against 0.64, and 0.87 for holes, against 0.92. Without silica, both were about twice as far off as predicting no change. Against internal photoemission, the conduction edges of insulators other than silica lay 0.5 eV too low on silicon, on average, and 0.5 eV too high on germanium. Barriers for holes were 0.7 eV too high on average, and Al₂O₃'s and HfO₂'s on silicon 0.9 to 2.3 eV too high. Nine of the alloy channels weren't compared, SiGe among them. The channel's gap, which the barrier for electrons subtracts, is unchecked, as are the density, the permittivity and the bonds.", "properties": {}}, "caveats": ["By our own rule, a cell is partly crystallised if its cations' strongest Bragg peak is over half a perfect crystal's. Glassy ones have 0.15 to 0.4 of it, and some lie between.", "The hybrid's gaps of these glasses can miss those of real films by about 2 eV either way. Silica's is 9.9 eV against a measured 8.9 (Afanas'ev and Stesmans, 2000)."], "quench_ps": 13.8, "partly_crystallised": false, "density_g_cm3": 2.656, "optical_permittivity_zz": 2.411, "gap_ev": {"r2scan": 3.822, "hse06": 4.937, "dielectric_dependent_pbe0": 7.315, "dielectric_dependent_pbe0_with_vibrations": 7.189}, "cations": {"Ga": {"anions_around": 3.625, "median_bond_angstrom": 1.824}, "Si": {"anions_around": 4.0, "median_bond_angstrom": 1.624}}, "largest_force_left_ev_angstrom": 0.057, "structure_from_learned_potential": {"lattice_angstrom": [[11.956, 0.0, 0.0], [0.0, 11.956, 0.0], [0.0, 0.0, 11.956]], "sites_fractional": [["N", 0.0461, 0.9497, 0.0875], ["O", 0.3107, 0.3041, 0.4628], ["N", 0.5572, 0.0305, 0.9502], ["O", 0.4689, 0.0516, 0.1675], ["O", 0.7043, 0.5781, 0.3613], ["O", 0.3601, 0.3655, 0.2651], ["O", 0.8576, 0.9006, 0.379], ["Si", 0.7161, 0.5465, 0.7614], ["O", 0.5322, 0.4987, 0.2584], ["O", 0.7476, 0.4298, 0.2001], ["O", 0.356, 0.1878, 0.8062], ["N", 0.6804, 0.8079, 0.2675], ["O", 0.4616, 0.3582, 0.8826], ["O", 0.6244, 0.8286, 0.0441], ["Si", 0.226, 0.609, 0.0991], ["O", 0.2742, 0.7208, 0.0446], ["Si", 0.3382, 0.7644, 0.9344], ["Si", 0.1673, 0.8947, 0.7901], ["O", 0.0699, 0.1454, 0.187], ["O", 0.2473, 0.7993, 0.8416], ["O", 0.2532, 0.0153, 0.1445], ["Si", 0.2805, 0.2829, 0.3337], ["Si", 0.812, 0.8591, 0.2556], ["Si", 0.5244, 0.7211, 0.7824], ["Si", 0.7571, 0.0126, 0.6339], ["O", 0.8607, 0.3693, 0.0049], ["Si", 0.5007, 0.1198, 0.0522], ["O", 0.3127, 0.1592, 0.2943], ["O", 0.4275, 0.6813, 0.8741], ["Ga", 0.0341, 0.8753, 0.2219], ["Si", 0.9049, 0.5073, 0.9426], ["Si", 0.9776, 0.6716, 0.1176], ["O", 0.3457, 0.9484, 0.3348], ["O", 0.864, 0.9115, 0.9506], ["O", 0.5595, 0.845, 0.8315], ["O", 0.9933, 0.2353, 0.9039], ["Ga", 0.8174, 0.0175, 0.0429], ["O", 0.0305, 0.4922, 0.8932], ["N", 0.4644, 0.3129, 0.6465], ["O", 0.6955, 0.3096, 0.6008], ["Si", 0.8079, 0.2619, 0.6645], ["O", 0.1022, 0.8551, 0.6808], ["Ga", 0.7987, 0.5726, 0.4942], ["N", 0.92, 0.7668, 0.2115], ["O", 0.8063, 0.1584, 0.0017], ["Ga", 0.5294, 0.0492, 0.5661], ["O", 0.2183, 0.8444, 0.5027], ["O", 0.1598, 0.13, 0.9842], ["O", 0.8194, 0.1316, 0.627], ["Si", 0.538, 0.8888, 0.9577], ["Si", 0.0699, 0.2807, 0.198], ["Si", 0.8609, 0.2513, 0.9224], ["Ga", 0.6459, 0.7262, 0.3941], ["O", 0.926, 0.5101, 0.4498], ["O", 0.1125, 0.3236, 0.0767], ["O", 0.262, 0.7474, 0.315], ["O", 0.5638, 0.4904, 0.5385], ["Si", 0.2085, 0.5425, 0.6347], ["O", 0.4804, 0.1587, 0.4777], ["O", 0.2202, 0.5193, 0.9989], ["Si", 0.1154, 0.7833, 0.5695], ["Si", 0.5882, 0.3918, 0.6281], ["O", 0.9943, 0.7847, 0.5058], ["O", 0.6957, 0.0132, 0.7569], ["O", 0.4446, 0.4246, 0.0743], ["O", 0.3061, 0.1424, 0.6045], ["Si", 0.6645, 0.5295, 0.2387], ["Ga", 0.9906, 0.4311, 0.5573], ["O", 0.3886, 0.1987, 0.0256], ["O", 0.495, 0.6907, 0.4211], ["O", 0.7724, 0.735, 0.491], ["O", 0.6377, 0.6536, 0.7883], ["O", 0.6627, 0.993, 0.5372], ["Si", 0.4631, 0.2683, 0.7824], ["O", 0.5771, 0.2373, 0.0558], ["Ga", 0.4633, 0.6056, 0.5587], ["O", 0.7767, 0.5524, 0.6391], ["Si", 0.3487, 0.0439, 0.2355], ["O", 0.1236, 0.9234, 0.3272], ["O", 0.151, 0.3132, 0.3022], ["Si", 0.9924, 0.8768, 0.9755], ["O", 0.4069, 0.8702, 0.9847], ["O", 0.6654, 0.6257, 0.1429], ["O", 0.2417, 0.0037, 0.7654], ["Si", 0.1646, 0.4737, 0.8821], ["O", 0.578, 0.1966, 0.8055], ["Si", 0.2383, 0.8682, 0.3707], ["O", 0.216, 0.5334, 0.773], ["O", 0.8024, 0.2681, 0.803], ["Si", 0.3394, 0.083, 0.7222], ["O", 0.1069, 0.6366, 0.1589], ["Si", 0.1161, 0.2551, 0.9572], ["O", 0.1861, 0.3385, 0.8776], ["O", 0.9202, 0.3216, 0.6258], ["N", 0.4716, 0.0263, 0.7085], ["N", 0.807, 0.5365, 0.8611], ["O", 0.8465, 0.9134, 0.6071], ["O", 0.9481, 0.3414, 0.2132], ["O", 0.8054, 0.9741, 0.1837], ["Si", 0.3902, 0.2349, 0.5474], ["Si", 0.4171, 0.4626, 0.1979], ["Si", 0.8684, 0.4219, 0.1382], ["Si", 0.6123, 0.7522, 0.1552], ["O", 0.1417, 0.6563, 0.6012], ["Ga", 0.4001, 0.6991, 0.2954], ["O", 0.1333, 0.4384, 0.5931], ["N", 0.9138, 0.5474, 0.0852], ["Si", 0.4681, 0.3109, 0.0083], ["O", 0.0673, 0.9207, 0.8741], ["O", 0.9985, 0.7415, 0.0001], ["O", 0.4814, 0.742, 0.1802], ["Si", 0.5774, 0.0604, 0.8059], ["Si", 0.8696, 0.8362, 0.4984], ["O", 0.6215, 0.445, 0.7481], ["O", 0.3272, 0.5448, 0.5736], ["Si", 0.1342, 0.0603, 0.0982], ["O", 0.3261, 0.5683, 0.1942], ["O", 0.4782, 0.7211, 0.6565]]}, "structure_after_r2scan": {"lattice_angstrom": [[11.702, 0.144, 0.043], [0.144, 12.183, -0.007], [0.043, -0.007, 11.897]], "sites_fractional": [["N", 0.0302, 0.9586, 0.0899], ["O", 0.31, 0.3117, 0.46], ["N", 0.5429, 0.0258, 0.9434], ["O", 0.4651, 0.0482, 0.1657], ["O", 0.7026, 0.5841, 0.3583], ["O", 0.3516, 0.3689, 0.2581], ["O", 0.8509, 0.8915, 0.3854], ["Si", 0.7276, 0.5455, 0.7555], ["O", 0.5267, 0.5029, 0.2655], ["O", 0.7403, 0.4347, 0.1965], ["O", 0.3535, 0.1869, 0.806], ["N", 0.6718, 0.8093, 0.2693], ["O", 0.4634, 0.3529, 0.8845], ["O", 0.6222, 0.8289, 0.0418], ["Si", 0.2278, 0.6064, 0.0916], ["O", 0.2659, 0.7094, 0.019], ["Si", 0.3434, 0.756, 0.9179], ["Si", 0.1756, 0.8951, 0.7831], ["O", 0.0604, 0.1473, 0.1885], ["O", 0.2665, 0.7978, 0.8132], ["O", 0.2457, 0.0144, 0.1498], ["Si", 0.2785, 0.2854, 0.3318], ["Si", 0.8057, 0.8567, 0.2597], ["Si", 0.5342, 0.7209, 0.771], ["Si", 0.7597, 0.0116, 0.6356], ["O", 0.8632, 0.3728, 0.0051], ["Si", 0.4954, 0.1151, 0.0494], ["O", 0.3138, 0.1626, 0.2937], ["O", 0.4429, 0.674, 0.8667], ["Ga", 0.0252, 0.8787, 0.2259], ["Si", 0.9089, 0.5057, 0.9446], ["Si", 0.9765, 0.6715, 0.1195], ["O", 0.3395, 0.9534, 0.34], ["O", 0.8681, 0.9192, 0.9472], ["O", 0.5621, 0.8415, 0.825], ["O", 0.0007, 0.2456, 0.8943], ["Ga", 0.8567, 0.0217, 0.0589], ["O", 0.0382, 0.4908, 0.8972], ["N", 0.4622, 0.3186, 0.649], ["O", 0.6953, 0.3052, 0.6072], ["Si", 0.8096, 0.2554, 0.6715], ["O", 0.0956, 0.8673, 0.6791], ["Ga", 0.797, 0.571, 0.4883], ["N", 0.9183, 0.7663, 0.2141], ["O", 0.8322, 0.1603, 0.0149], ["Ga", 0.5312, 0.0571, 0.5605], ["O", 0.2163, 0.8394, 0.5018], ["O", 0.1568, 0.1279, 0.9854], ["O", 0.8241, 0.1269, 0.6347], ["Si", 0.5353, 0.8857, 0.9516], ["Si", 0.0647, 0.2802, 0.1993], ["Si", 0.8672, 0.2523, 0.9266], ["Ga", 0.6389, 0.7279, 0.3957], ["O", 0.925, 0.5015, 0.4462], ["O", 0.1123, 0.3191, 0.0778], ["O", 0.2538, 0.757, 0.3052], ["O", 0.5687, 0.4906, 0.5385], ["Si", 0.2062, 0.5464, 0.6449], ["O", 0.4831, 0.169, 0.4763], ["O", 0.2295, 0.5045, 0.0064], ["Si", 0.1137, 0.7844, 0.5754], ["Si", 0.5893, 0.3934, 0.6306], ["O", 0.9917, 0.7741, 0.5106], ["O", 0.6943, 0.008, 0.7569], ["O", 0.462, 0.4195, 0.0787], ["O", 0.3029, 0.1535, 0.6027], ["Si", 0.6587, 0.5354, 0.2379], ["Ga", 0.9706, 0.4392, 0.5758], ["O", 0.3844, 0.2035, 0.0313], ["O", 0.4866, 0.6871, 0.4184], ["O", 0.7647, 0.7307, 0.4982], ["O", 0.6558, 0.661, 0.7583], ["O", 0.6686, 0.001, 0.5334], ["Si", 0.461, 0.2663, 0.7825], ["O", 0.5807, 0.2237, 0.0503], ["Ga", 0.4589, 0.6027, 0.5562], ["O", 0.8038, 0.535, 0.6366], ["Si", 0.3446, 0.0449, 0.2383], ["O", 0.1133, 0.929, 0.3316], ["O", 0.1451, 0.3107, 0.3038], ["Si", 0.9946, 0.8734, 0.974], ["O", 0.4031, 0.8593, 0.9779], ["O", 0.6555, 0.6304, 0.1431], ["O", 0.2384, 0.0085, 0.7597], ["Si", 0.1746, 0.4673, 0.8865], ["O", 0.5772, 0.191, 0.8006], ["Si", 0.2319, 0.8717, 0.3706], ["O", 0.2293, 0.5313, 0.7817], ["O", 0.7986, 0.2634, 0.8109], ["Si", 0.3359, 0.0878, 0.7175], ["O", 0.1091, 0.6351, 0.1564], ["Si", 0.122, 0.2546, 0.9568], ["O", 0.1979, 0.3349, 0.8803], ["O", 0.923, 0.3137, 0.6321], ["N", 0.4694, 0.028, 0.7007], ["N", 0.8104, 0.5396, 0.8627], ["O", 0.8462, 0.9076, 0.6119], ["O", 0.9419, 0.3436, 0.215], ["O", 0.8068, 0.9706, 0.1909], ["Si", 0.3894, 0.2435, 0.5472], ["Si", 0.4172, 0.4626, 0.197], ["Si", 0.8658, 0.4261, 0.1387], ["Si", 0.6042, 0.7574, 0.1546], ["O", 0.1473, 0.6667, 0.6238], ["Ga", 0.3925, 0.6974, 0.2917], ["O", 0.1164, 0.4547, 0.6128], ["N", 0.913, 0.5488, 0.087], ["Si", 0.4729, 0.3062, 0.0106], ["O", 0.0909, 0.9082, 0.8876], ["O", 0.9984, 0.7424, 0.003], ["O", 0.4704, 0.7527, 0.179], ["Si", 0.5725, 0.0575, 0.802], ["Si", 0.8646, 0.8285, 0.5043], ["O", 0.626, 0.4529, 0.7467], ["O", 0.3225, 0.5409, 0.5723], ["Si", 0.127, 0.0626, 0.1004], ["O", 0.3295, 0.5727, 0.1888], ["O", 0.4771, 0.7199, 0.6487]]}, "run_times": ["r²SCAN and HSE06 on the channel's crystal in our DFT code (8 atoms): 64 s on 16 vCPUs (AMD EPYC).", "melt, quench and vibrations of the glass with PET-MAD, 6 runs (118 atoms): 3,017 to 3,439 s each on 4 vCPUs (AMD EPYC).", "r²SCAN relaxation of the glass in our DFT code, 6 runs (118 atoms): 112 to 218 s each on 16 vCPUs (AMD EPYC).", "levels of the glass in our DFT code, once with HSE06 and twice with dielectric-dependent PBE0, 6 runs (118 atoms): 243 to 452 s each on 16 vCPUs (AMD EPYC, Intel Xeon).", "melt and quench of the insulator on the channel with PET-MAD, 10 runs (282 atoms): 706 to 1,821 s each on 16 vCPUs (AMD EPYC, Intel Xeon).", "r²SCAN relaxation of the stack in our DFT code, 10 runs (282 atoms): 394 to 677 s each on 16 vCPUs (AMD EPYC, Intel Xeon)."]}